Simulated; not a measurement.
{"formula": "NaPu(CO3)2", "space_group": "Pmc2_1", "property": "altermagnetism and spin splitting", "method": {"name": "r²SCAN+U (U = 1 eV on Pu)", "program": "dft", "known_error": "Its classing of a given order agreed with a second analysis for all 137 antiferromagnets in our tests, so it is as sure as the calculated order and structure."}, "notes": ["In the calculated order, spins are opposed in all of the Pu–Pu pairs at 3.96 Å and in none at 5.12 Å. The real crystal's pattern can be another.", "The values leave out spin–orbit coupling.", "The remaining notes are on the crystal's structure and ground state.", "The moments on plutonium are the spins alone, without the orbital moment, which opposes the spin and is usually as large or larger. The real moments on plutonium, and their order, may be quite different, or they may vanish. With five 5f electrons plutonium's real moment is about 1 μB at most, and with six it is zero, so a larger spin here doesn't mean a larger real moment.", "With spin–orbit coupling a gap in r²SCAN+U is usually too narrow, so it needn't be nearer the real one than the gap without.", "r²SCAN+U can choose the wrong magnetic order, or give one to a crystal that really has none."], "caution": "The crystal's structure or ground state is in some doubt; see the notes after the results.", "values": {"is_altermagnet": false, "largest_spin_moment_within_a_sphere_μB": 4.54, "best_other_order_less_best_altermagnet_meV_per_magnetic_atom": -0.7}, "structure": {"cell": {"a": 5.117, "b": 6.396, "c": 7.091}, "sites": [["Na", "2a", 0, 0.026, 0], ["Pu", "2b", 0.5, 0.3618, 0.3038], ["C", "2a", 0, 0.4684, 0.9675], ["C", "2b", 0.5, 0.0835, 0.7157], ["O", "2a", 0, 0.3541, 0.3827], ["O", "2b", 0.5, 0.2657, 0.6381], ["O", "4c", 0.2204, 0.3804, 0.0035], ["O", "4c", 0.2868, 0.0129, 0.2529]], "relaxed_in": "r²SCAN+U (U = 1 eV on Pu)", "starting_structure": "a guess, made by putting other elements into another crystal's structure, and relaxing or resizing it with learned potentials"}, "ground_state": {"method": "r²SCAN+U", "program": "dft", "energy_above_hull_meV_per_atom": 0, "magnetic_order": "antiferromagnetic"}, "notes_on_the_results": {"notes": ["It isn't an altermagnet, since a translation takes one spin's atoms to the other's, which makes the two spins' bands the same at every k-point. Of the orders that were searched, the best altermagnet lies 0.7 meV per Pu higher. That compares the best order of each sort on the structure and k-points of the search's rougher runs, and so leaves out what each gains by relaxing.", "The remaining notes are on the crystal's structure and ground state.", "An order of the f orbitals strains the crystal by up to 0.4% and shifts atoms by up to 0.05 Å, which is averaged out in the structure that is given.", "The ground state's band edges weren't searched for again with spin–orbit coupling, so its gap with that may be too wide."]}}